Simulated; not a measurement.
{"formula": "Ba2Ni3F10", "space_group": "C2/m", "property": "electric field gradients and quadrupole couplings", "method": {"name": "r²SCAN+U (U = 2.4 eV on Ni)", "program": "our DFT code", "known_error": "In our tests on 74 crystals, none a known magnet or with a U, 83 quadrupole couplings lay typically 10% from the measured ones, but small ones can be far off, and in four salts with nearly degenerate d orbitals Fe's Mössbauer splittings were mostly 1.6 to 3 times too large."}, "notes": ["The gradients are for atoms at rest. Vzz is the tensor's principal value of largest size. A coupling is the size of eQVzz/h, for the isotope's tabulated quadrupole moment Q (Stone, IAEA, INDC(NDS)-0833, 2021). A site's number counts its element's sites in the structure's order.", "The gradients are those of the magnetic state, whose order, uneven filling of the orbitals or slight distortion can give a site a gradient or an asymmetry that the structure's symmetry forbids. Where it makes a site's atoms differ, the largest is given. An NQR line leaves out the hyperfine field of that order, which would split it.", "The remaining notes are on the crystal's structure and ground state.", "In our tests on five chlorides and bromides, the gap in r²SCAN with a U was up to 1.5 eV too narrow. We have tested no fluoride, whose gap may be several eV too narrow.", "r²SCAN+U can choose the wrong magnetic order, or give one to a crystal that really has none."], "caution": "Some of these results are doubtful; see the notes after them.", "structure": {"cell": {"a": 18.574, "b": 5.948, "c": 7.811, "beta": 111.76}, "sites": [["Ba", "4i", 0.1146, 0, 0.7213], ["Ba", "4i", 0.2181, 0, 0.3145], ["Ni", "4g", 0, 0.2465, 0], ["Ni", "4i", 0.3225, 0, 0.9811], ["Ni", "4i", 0.4258, 0, 0.5398], ["F", "4e", 0.25, 0.25, 0], ["F", "4h", 0, 0.2729, 0.5], ["F", "4i", 0.0171, 0, 0.1839], ["F", "4i", 0.2631, 0, 0.7155], ["F", "4i", 0.3669, 0, 0.2565], ["F", "4i", 0.4798, 0, 0.8155], ["F", "8j", 0.1119, 0.2408, 0.0293], ["F", "8j", 0.1492, 0.2609, 0.4741]], "relaxed_in": "r²SCAN+U (U = 2.4 eV on Ni)", "starting_structure": "a measured one from the Crystallography Open Database"}, "values": {"sites": {"Ba1": {"Vzz_1e21_V_per_m2": -7.55, "asymmetry": 0.14, "Vzz_axis": "at 81° to its shortest bond (to F)", "isotope": "137Ba", "quadrupole_coupling_size_MHz": 43.1, "highest_NQR_line_MHz": 21.6}, "Ba2": {"Vzz_1e21_V_per_m2": -2.93, "asymmetry": 0.85, "Vzz_axis": "at 62° to its shortest bond (to F)", "isotope": "137Ba", "quadrupole_coupling_size_MHz": 16.7, "highest_NQR_line_MHz": 9.31}, "Ni1": {"Vzz_1e21_V_per_m2": -0.13, "asymmetry": 0.76, "isotope": "61Ni", "quadrupole_coupling_size_MHz": 0.508, "highest_NQR_line_MHz": 0.277}, "Ni2": {"Vzz_1e21_V_per_m2": -2.76, "asymmetry": 0.03, "isotope": "61Ni", "quadrupole_coupling_size_MHz": 10.8, "highest_NQR_line_MHz": 5.4}, "Ni3": {"Vzz_1e21_V_per_m2": 2.24, "asymmetry": 0.11, "isotope": "61Ni", "quadrupole_coupling_size_MHz": 8.77, "highest_NQR_line_MHz": 4.39}, "F1": {"Vzz_1e21_V_per_m2": 8.42, "asymmetry": 0.08}, "F2": {"Vzz_1e21_V_per_m2": -5.35, "asymmetry": 0.35}, "F3": {"Vzz_1e21_V_per_m2": -5.68, "asymmetry": 0.41}, "F4": {"Vzz_1e21_V_per_m2": 6.09, "asymmetry": 0.26}, "F5": {"Vzz_1e21_V_per_m2": 9.01, "asymmetry": 0.19}, "F6": {"Vzz_1e21_V_per_m2": -8.91, "asymmetry": 0.64}, "F7": {"Vzz_1e21_V_per_m2": 6.53, "asymmetry": 0.58}, "F8": {"Vzz_1e21_V_per_m2": 5.99, "asymmetry": 0.16}}}, "ground_state": {"method": "r²SCAN+U", "program": "our DFT code", "energy_above_hull_meV_per_atom": 0, "magnetic_order": "antiferromagnetic"}, "notes_on_the_results": {"notes": ["The gradient at Ni1, Ni2 and Ni3 is less sure than the known error says. In our repeats of gradients over 0.3 × 10²¹ V/m² that passed our other checks, our DFT code's and VASP's sizes differed by over a quarter at 17 of 48 sites of Ni and 12 of 44 of Ir, against 4% of all others.", "Where the asymmetry is near 1, Vzz's sign and axis say little."]}, "run_times": {"this_property": ["Our DFT code, r²SCAN+U single point with electric field gradients (60 atoms, 64 k-points, spin-polarised): 2.6 min on 16 vCPUs (AMD EPYC)."]}}